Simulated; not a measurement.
{"formula": "PbZrO3", "space_group": "P4mm", "property": "elastic stiffness", "method": {"name": "r²SCAN, from the stresses under small strains with the atoms relaxed, at 0 K", "program": "dft", "known_error": "In our tests of r²SCAN on semiconductors and insulators without moments, the bulk modulus was typically 6% from the measured one (167 crystals), and the shear modulus 4%, mostly too high (57)."}, "notes": ["The values leave out spin–orbit coupling.", "The remaining notes are on the crystal's structure and ground state.", "The gap in r²SCAN is typically 20 to 30% too narrow, by our tests.", "With spin–orbit coupling a gap in r²SCAN is usually too narrow, so it needn't be nearer the real one than the gap without."], "caution": "Some of these results are doubtful; see the notes after them.", "values": {"bulk_modulus_GPa": null, "shear_modulus_GPa": null, "young_modulus_GPa": null, "poisson_ratio": null, "elastically_stable": null, "elastic_constants_GPa": null, "density_g_per_cm3": 7.86}, "measured": ["Measured on PbZrO3 (Pbam): density 8.3 g/cm³."], "structure": {"cell": {"a": 4.134, "c": 4.281}, "sites": [["Pb", "1a", 0, 0, 0], ["Zr", "1b", 0.5, 0.5, 0.4279], ["O", "1b", 0.5, 0.5, 0.8878], ["O", "2c", 0.5, 0, 0.3483]], "relaxed_in": "r²SCAN", "starting_structure": "a calculated one from the Open Quantum Materials Database"}, "ground_state": {"method": "r²SCAN", "program": "dft", "energy_above_hull_meV_per_atom": 48, "magnetic_order": "none"}, "notes_on_the_results": {"notes": ["A strain of about 1% moves atoms by up to 0.26 Å, and that cell ends about 4 meV per atom below the relaxed crystal. So the crystal is unstable, or only a small barrier keeps it from a lower structure, and there are no reliable elastic constants. Atoms of the site Pb move furthest, one of them roughly along a, under the strain ε₂ = +1%, ε₅ = −1.5% (x along a and y in the plane of a and b).", "A linear fit to the stresses all the same gives, in GPa, C₁₁ = 251, C₁₂ = 84.8, C₁₃ = 94.7, C₃₃ = 166, C₄₄ = −20.2, C₆₆ = 75.1 (atoms relaxed under strains of about 1%, x along a and y in the plane of a and b). By those the crystal would be mechanically unstable. These numbers may be far off, and don't count as results.", "That fit includes the lower structure's stress, so its numbers aren't this crystal's.", "The remaining notes are on the crystal's structure and ground state.", "Another structure of this formula, a measured one (COD 2003071) in space group Pbam, lies 14 meV per atom below the crystal."]}, "run_times": {"this_property": ["r²SCAN relaxation in a fixed cell for the elastic constants, 4 runs (5 atoms, 250 k-points): from 13 s (5 steps) to 27 s (7 steps) on 4 vCPUs (AMD EPYC), summing to 80 s."]}}